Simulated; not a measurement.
{"formula": "ZnGeP2", "space_group": "I-42d", "property": "the optical frequencies, with the atoms that move in each", "method": {"name": "lattice dynamics at Γ, starting from the crystal as relaxed in HSE06", "program": "our DFT code", "run_in": "HSE06", "as_run": ["Our DFT code calculated the vibrations at Γ by perturbation theory in HSE06, for the relaxed crystal. The force constants come from a coarser k-mesh than usual, and are corrected by the change that r²SCAN shows between the two."], "in_general": "The harmonic frequencies at the zone centre of the primitive cell are calculated in the ground state's own method and magnetic order, for a metal or an insulator. They leave out the longitudinal shift, anharmonicity and the rest of the zone, so they can't show that a crystal is stable. Against 15 or more crystals' measurements, r²SCAN's and HSE06's highest frequency was typically 2 or 3% off, more if soft. Our DFT code gives the force constants, or VASP the forces on displaced atoms, from which our own scripts take them. The scripts impose the crystal's symmetry and the acoustic sum rule, and find the modes."}, "notes": ["Our DFT code calculated the vibrations at Γ by perturbation theory in HSE06, for the relaxed crystal. The force constants come from a coarser k-mesh than usual, and are corrected by the change that r²SCAN shows between the two."], "structure": {"cell": {"a": 5.475, "c": 10.736}, "sites": [["Zn", "4a", 0, 0, 0], ["Ge", "4b", 0, 0, 0.5], ["P", "8d", 0.2574, 0.25, 0.125]], "relaxed_in": "HSE06", "starting_structure": "a measured one from the Crystallography Open Database"}, "values": {"lowest_optical_vibration_at_Γ_in_cm⁻¹": 100, "highest_vibration_at_Γ_without_the_longitudinal_shift_in_cm⁻¹": 402}, "notes_on_the_results": {"notes": ["Optical vibrations at Γ in cm⁻¹, each with the element that has the largest share of its kinetic energy: 100 (×2, 64% Zn), 123 (50% Zn), 124 (68% Zn), 145 (×2, 53% Ge), 205 (×2, 51% Zn), 247 (68% Ge), 320 (100% P), 325 (×2, 81% P), 328 (100% P), 338 (76% P), 367 (100% P), 368 (×2, 71% P), 387 (×2, 75% P), 389 (86% P), 402 (81% P). In a polar crystal these are the transverse frequencies.", "Each element's frequency in cm⁻¹, if one of its atoms moved in every primitive cell, all in step, with the other atoms held, as a root mean square over sites and directions: Zn 173, Ge 227 and P 329. The root mean square of all the frequencies at Γ, with the three acoustic ones as zero, is 273 cm⁻¹."]}, "run_times": {"this_calculation": ["Our DFT code, HSE06 DFPT Γ-point phonons with their ground state (8 atoms, 75 k-points): 19 min on 16 vCPUs (Intel Xeon).", "Our DFT code, r²SCAN DFPT Γ-point phonons with their ground state, 2 runs (8 atoms): 46 s (75 k-points) and 3.2 min (5×5×5 k-mesh) on 16 vCPUs.", "Together these used 6.0 vCPU-hours."]}}